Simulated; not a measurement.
{"formula": "LiZr2(PO4)3", "space_group": "R-3c", "property": "electric field gradients and quadrupole couplings", "method": {"name": "r²SCAN", "program": "dft", "known_error": "In our tests on 74 crystals, 83 quadrupole couplings of various elements lay typically 10% from the measured ones, and within 25% four times in five, though small ones can be far off."}, "notes": ["The gradients are for atoms at rest. Vzz is the tensor's principal value of largest size. A coupling is the size of eQVzz/h, for the isotope's tabulated quadrupole moment Q (Stone, IAEA, INDC(NDS)-0833, 2021). A site's number counts its element's sites in the structure's order.", "The remaining notes are on the crystal's structure and ground state.", "A real form can lie above another if it is made at high pressure or temperature. DFT can also misrank two forms, as r²SCAN puts rutile above anatase, and hcp Co above bcc.", "The gap in r²SCAN is typically 20 to 30% too narrow, by our tests."], "structure": {"cell": {"a": 8.852, "c": 21.896}, "sites": [["Li", "6b", 0, 0, 0], ["Zr", "12c", 0, 0, 0.1424], ["P", "18e", 0.2941, 0, 0.25], ["O", "36f", 0.0018, 0.1949, 0.307], ["O", "36f", 0.0205, 0.1906, 0.92]], "relaxed_in": "r²SCAN", "starting_structure": "a calculated one from the Materials Project"}, "values": {"sites": {"Li": {"Vzz_1e21_V_per_m2": 0.0}, "Zr": {"Vzz_1e21_V_per_m2": -1.16, "asymmetry": 0.0, "isotope": "91Zr", "quadrupole_coupling_size_MHz": 4.94, "highest_NQR_line_MHz": 1.48}, "P": {"Vzz_1e21_V_per_m2": 0.67, "asymmetry": 0.14}, "O1": {"Vzz_1e21_V_per_m2": 9.19, "asymmetry": 0.03, "isotope": "17O", "quadrupole_coupling_size_MHz": 5.69, "highest_NQR_line_MHz": 1.71}, "O2": {"Vzz_1e21_V_per_m2": 9.15, "asymmetry": 0.28, "isotope": "17O", "quadrupole_coupling_size_MHz": 5.66, "highest_NQR_line_MHz": 1.67}}}, "ground_state": {"method": "r²SCAN", "program": "dft", "energy_above_hull_meV_per_atom": 18, "magnetic_order": "none"}, "notes_on_the_results": {"notes": ["At Li, Vzz is under 0.005 in size, and is counted as zero.", "The remaining notes are on the crystal's structure and ground state.", "The crystal lies 18 meV per atom above another structure of this formula, a measured one (COD 1520927) in space group P2_1/c."]}, "run_times": {"this_property": ["r²SCAN single point with electric field gradients (36 atoms, 108 k-points): 8 s on 16 vCPUs (AMD EPYC)."]}}